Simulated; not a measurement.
{"formula": "TlCdBr3", "space_group": "Pnma", "property": "electric field gradients and quadrupole couplings", "method": {"name": "r²SCAN+rVV10", "program": "dft", "known_error": "In our tests on 74 crystals, 83 quadrupole couplings of various elements lay typically 10% from the measured ones, and within 25% four times in five, though small ones can be far off."}, "notes": ["The gradients are for atoms at rest. Vzz is the tensor's principal value of largest size. A coupling is the size of eQVzz/h, for the isotope's tabulated quadrupole moment Q (Stone, IAEA, INDC(NDS)-0833, 2021). A site's number counts its element's sites in the structure's order.", "Spin–orbit coupling is left out, which can move the gradients at and beside Tl. In our tests it moved some heavy elements' by next to nothing, and Bi's in Bi₂Se₃ by over half.", "We haven't compared a gradient at Tl with measurement, so the known error doesn't cover it.", "The remaining notes are on the crystal's structure and ground state.", "Without spin–orbit coupling, the gap in r²SCAN+rVV10 of a halide of Tl or Pb is typically about 10% too narrow.", "With spin–orbit coupling a gap in r²SCAN+rVV10 is usually too narrow, so it needn't be nearer the real one than the gap without."], "caution": "Some of these results are doubtful; see the notes after them.", "values": {"sites": {"Tl": {"Vzz_1e21_V_per_m2": -2.75, "asymmetry": 0.18}, "Cd": {"Vzz_1e21_V_per_m2": -2.79, "asymmetry": 0.97}, "Br1": {"Vzz_1e21_V_per_m2": 12.0, "asymmetry": 0.84, "Vzz_axis": "towards a neighbouring Cd", "isotope": "79Br", "quadrupole_coupling_size_MHz": 89.8, "highest_NQR_line_MHz": 49.9}, "Br2": {"Vzz_1e21_V_per_m2": -15.1, "asymmetry": 0.49, "Vzz_axis": "at 82° to its shortest bond (to Cd)", "isotope": "79Br", "quadrupole_coupling_size_MHz": 113, "highest_NQR_line_MHz": 58.7}, "Br3": {"Vzz_1e21_V_per_m2": -4.68, "asymmetry": 0.14, "Vzz_axis": "at 79° to its shortest bond (to Cd)", "isotope": "79Br", "quadrupole_coupling_size_MHz": 34.9, "highest_NQR_line_MHz": 17.5}}}, "structure": {"cell": {"a": 9.331, "b": 4.115, "c": 15.331}, "sites": [["Tl", "4c", 0.0666, 0.25, 0.1758], ["Cd", "4c", 0.3333, 0.25, 0.9431], ["Br", "4c", 0.2093, 0.25, 0.7856], ["Br", "4c", 0.3361, 0.25, 0.5067], ["Br", "4c", 0.4744, 0.25, 0.1056]], "relaxed_in": "r²SCAN+rVV10", "starting_structure": "a measured one from the Crystallography Open Database"}, "ground_state": {"method": "r²SCAN+rVV10", "program": "dft", "energy_above_hull_meV_per_atom": 0, "magnetic_order": "none"}, "notes_on_the_results": {"notes": ["By Löwdin's projections, Br1's p orbital along the axis of Vzz holds 1.81 electrons, and the two across it 1.83 each on average; Br2's p orbital along the axis of Vzz holds 1.90 electrons, and the two across it 1.82 each on average; Br3's p orbital along the axis of Vzz holds 1.87 electrons, and the two across it 1.85 each on average. These counts move charge from anions to cations, so they compare only between sites with like neighbours, and to about 0.03 electron. In our tests an imbalance of under 0.2 electron followed the gradient poorly.", "Where the asymmetry is near 1, Vzz's sign and axis say little."]}, "run_times": {"this_property": ["r²SCAN+rVV10 single point with electric field gradients (20 atoms, 72 k-points): 13 s on 16 vCPUs (AMD EPYC).", "r²SCAN+rVV10 single point (20 atoms, 72 k-points): 20 s on 16 vCPUs (AMD EPYC).", "Together these used 8.8 vCPU-minutes."]}}